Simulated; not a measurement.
{"formula": "YbPd3", "space_group": "Pm-3m", "property": "relaxed structure and formation energy", "method": {"name": "r²SCAN", "program": "our DFT code", "known_error": "On alloys and other crystals with few anions or none in our tests, it missed measured formation enthalpies by 0.05 eV per atom and volumes by 1.5% on average."}, "notes": ["A learned potential took the relaxation's first steps, and DFT finished it. No distortion of lower symmetry was looked for, except any that an order of spins or orbitals brings, so the crystal may be unstable against one.", "The values with spin–orbit coupling rest on a further run, with no atom moved and the spins started along c. All the others leave it out. In our tests on six compounds, our DFT code and VASP differed by 0.01 eV per atom on average in the coupling's effect on the formation energy.", "The hull is built from a list of measured and predicted phases of these elements, in the same method. Most of those were relaxed by a learned potential and then loosely by DFT, which in a few left the potential's cell as it was.", "In our tests the cohesive energies of 22 transition metals missed by 0.4 eV per atom on average, and a compound carries its elements' errors in proportion.", "The states at the Fermi level are averaged over about 0.1 eV.", "The formation energy is relative to fcc Yb and fcc Pd (ferromagnetic in r²SCAN, unlike the real metal; the moments lower it by about 10 meV per atom).", "r²SCAN binds trivalent Yb too weakly, by about 0.6 eV for each Yb atom beyond its usual error, and divalent YbCl₂ by 0.4, in our tests against measurement. It also puts Yb's filled 4f levels too high, which narrows the gap of a compound of divalent Yb or closes it.", "r²SCAN can give a metal moments that are too large, or that the real one lacks, and can choose the wrong order."], "caution": "Some of these results are doubtful; see the notes after them.", "structure": {"cell": {"a": 4.076}, "sites": [["Yb", "1a", 0, 0, 0], ["Pd", "3c", 0, 0.5, 0.5]], "relaxed_in": "r²SCAN", "before_relaxation": {"source": "a measured one from the Crystallography Open Database", "space_group": "Pm-3m", "cell": {"a": 4.04}, "sites": [["Yb", "1a", 0, 0, 0], ["Pd", "3c", 0, 0.5, 0.5]]}}, "values": {"formation_energy_eV_per_atom": -0.726, "energy_above_hull_meV_per_atom": 0, "cohesive_energy_eV_per_atom": 4.31, "band_gap_eV": 0.0, "states_at_fermi_level_per_eV_per_atom": 1.72, "unenhanced_sommerfeld_coefficient_mJ_per_K2_per_mol_of_atoms": 4.05, "density_g_per_cm3": 12.08, "volume_Å3_per_atom": 16.92, "magnetic_order": "antiferromagnetic", "kind_of_order_is_decided_in_this_method": false, "net_moment_μB_per_formula_unit": 0.0, "formation_energy_with_spin_orbit_eV_per_atom": -0.749, "band_gap_with_spin_orbit_eV": 0.0, "states_at_fermi_level_with_spin_orbit_per_eV_per_atom": 1.72, "dimensions_of_bonding": 3, "is_polar": false, "nearest_neighbours_Å": {"Yb–Pd": 2.88}, "neighbours": {"Yb": "12 Pd at 2.88 Å [cuboctahedron]", "Pd": "4 Yb at 2.88 Å and 8 Pd at 2.88 Å [cuboctahedron]"}, "lowest_mixture_of_other_formulas": [{"formula": "YbPd5", "space_group": "P6_322", "share_of_atoms": 0.5, "formation_energy_eV_per_atom": -0.477, "structure_is_by_analogy": true}, {"formula": "YbPd2", "space_group": "Fd-3m", "share_of_atoms": 0.5, "formation_energy_eV_per_atom": -0.791, "structure_is_by_analogy": true}], "energy_above_that_mixture_meV_per_atom": -92}, "measured": ["Measured at an unlisted temperature: a = 4.040 Å (Erdmann and Keller, Journal of Solid State Chemistry 7, 40, 1973; COD 1537933). The relaxed volume is 2.7% larger.", "Measured: volume 17.04 Å³/atom (diffraction).", "Measured: volume 16.66 Å³/atom (diffraction).", "Measured: volume 16.56 Å³/atom (diffraction)."], "notes_on_the_results": {"notes": ["Learned potentials relaxed some other structures of this formula and put them higher, and DFT didn't calculate them. The nearest is in space group R-3m, and is estimated to lie about 65 meV per atom higher.", "The relaxed crystal is itself among the listed phases, one from the Materials Project, and the Materials Project or the COD lists a sample in its space group.", "The magnetic order is undecided, since the lowest states are too close to rank with confidence."]}, "run_times": {"relaxation_and_ground_state": ["Our DFT code, r²SCAN single point, 7 runs: from 4 s (4 atoms, 686 k-points, light settings) to 38 s (8 atoms, 432 k-points, spin-polarised, light settings) on 4 vCPUs (AMD EPYC), summing to 2.3 min.", "Our DFT code, r²SCAN single point (8 atoms, 12×12×12 k-mesh, spin-polarised): 65 s on 16 vCPUs (AMD EPYC).", "Our DFT code, r²SCAN relaxation (4 atoms, 9×9×9 k-mesh, spin-polarised, 8 steps): 76 s on 4 vCPUs (AMD EPYC).", "Our DFT code, r²SCAN relaxation (4 atoms, 3,456 k-points, spin-polarised, 2 steps): 31 s on 16 vCPUs (AMD EPYC).", "Our DFT code, r²SCAN single point with band energies (8 atoms, 12×12×12 k-mesh, bands at 72 k-points, spin-polarised): 75 s on 16 vCPUs (AMD EPYC).", "Our DFT code, r²SCAN single point with density of states (8 atoms, 5×5×5 k-mesh, 10×10×10 k-mesh for the density of states, spin-polarised): 33 s on 4 vCPUs (AMD EPYC).", "Our DFT code, r²SCAN+SOC single point with density of states (8 atoms, 5×5×5 k-mesh, 10×10×10 k-mesh for the density of states): 99 s on 16 vCPUs (AMD EPYC).", "Together these used 88 vCPU-minutes."]}}